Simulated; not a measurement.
{"formula": "K3TlCe2Se6", "space_group": "C2/m", "property": "electric field gradients and quadrupole couplings", "method": {"name": "r²SCAN+rVV10", "program": "dft", "known_error": "In our tests on 74 crystals, 83 quadrupole couplings of various elements lay typically 10% from the measured ones, and within 25% four times in five, though small ones can be far off."}, "notes": ["The gradients are for atoms at rest. Vzz is the tensor's principal value of largest size. A coupling is the size of eQVzz/h, for the isotope's tabulated quadrupole moment Q (Stone, IAEA, INDC(NDS)-0833, 2021). A site's number counts its element's sites in the structure's order.", "Spin–orbit coupling is left out, which can move the gradients at and beside Tl and Ce. In our tests it moved some heavy elements' by next to nothing, and Bi's in Bi₂Se₃ by over half.", "We haven't compared a gradient at Tl with measurement, so the known error doesn't cover it.", "The remaining notes are on the crystal's structure and ground state.", "r²SCAN leaves the 4f electron of trivalent Ce at the Fermi level, which can make an insulator a metal. A partly filled 4f shell has several states in r²SCAN, and a calculation can end in one that is up to 0.1 eV per atom above the lowest.", "Without spin–orbit coupling, a narrow gap in r²SCAN+rVV10 of a compound of Sb, Te, Hg or Tl can be too wide as well as too narrow."], "caution": "The crystal's structure or ground state is in some doubt; see the notes after the results.", "structure": {"cell": {"a": 7.598, "b": 13.109, "c": 7.842, "beta": 108.8}, "sites": [["K", "2a", 0, 0, 0], ["K", "4g", 0, 0.3467, 0], ["Tl", "2d", 0, 0.5, 0.5], ["Ce", "4h", 0, 0.1682, 0.5], ["Se", "4i", 0.2036, 0, 0.7083], ["Se", "8j", 0.2436, 0.184, 0.2864]], "relaxed_in": "r²SCAN+rVV10", "starting_structure": "a calculated one from the Alexandria database"}, "values": {"sites": {"K1": {"Vzz_1e21_V_per_m2": -2.19, "asymmetry": 0.29, "Vzz_axis": "at 14° to its shortest bond (to Se)", "isotope": "39K", "quadrupole_coupling_size_MHz": 3.19, "highest_NQR_line_MHz": 1.62}, "K2": {"Vzz_1e21_V_per_m2": -1.46, "asymmetry": 0.45, "Vzz_axis": "at 42° to its shortest bond (to Se)", "isotope": "39K", "quadrupole_coupling_size_MHz": 2.13, "highest_NQR_line_MHz": 1.1}, "Tl": {"Vzz_1e21_V_per_m2": 4.67, "asymmetry": 0.27}, "Ce": {"Vzz_1e21_V_per_m2": null}, "Se1": {"Vzz_1e21_V_per_m2": 2.32, "asymmetry": 0.24}, "Se2": {"Vzz_1e21_V_per_m2": 2.53, "asymmetry": 0.13}}}, "ground_state": {"method": "r²SCAN+rVV10", "program": "dft", "energy_above_hull_meV_per_atom": 23, "magnetic_order": "none"}, "notes_on_the_results": {"notes": ["In 10²¹ V/m², Vzz comes out as +2.97 (asymmetry 0.37) at Ce. That isn't given as a value, since the f shell may be partly filled, and this calculation can't be relied on for which of its orbitals are filled.", "The remaining notes are on the crystal's structure and ground state.", "Its Ce comes out tetravalent, with no moment, which is doubtful in a compound without N, O, F or Cl: in our tests Ce was trivalent in all 30 such compounds that had a gap and a measured structure, though most of their formulas ask for that. So the real crystal, if it exists, may have moments on Ce, and then a narrower gap or none, whatever the method's usual error."]}, "run_times": {"this_property": ["r²SCAN+rVV10 single point with electric field gradients (12 atoms, 96 k-points): 33 s on 16 vCPUs (Intel Xeon)."]}}